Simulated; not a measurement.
{"formula": "GaAl2Te3", "space_group": "C2/m", "property": "electric field gradients and quadrupole couplings", "method": {"name": "r²SCAN+rVV10", "program": "dft", "known_error": "In our tests on 74 crystals, 83 quadrupole couplings of various elements lay typically 10% from the measured ones, and within 25% four times in five, though small ones can be far off."}, "notes": ["The gradients are for atoms at rest. Vzz is the tensor's principal value of largest size. A coupling is the size of eQVzz/h, for the isotope's tabulated quadrupole moment Q (Stone, IAEA, INDC(NDS)-0833, 2021). A site's number counts its element's sites in the structure's order.", "Spin–orbit coupling is left out, which can move the gradients at and beside Te. In our tests it moved some heavy elements' by next to nothing, and Bi's in Bi₂Se₃ by over half.", "The remaining notes are on the crystal's structure and ground state.", "The gap in r²SCAN+rVV10 is typically 20 to 30% too narrow, by our tests."], "values": {"sites": {"Ga": {"Vzz_1e21_V_per_m2": -10.0, "asymmetry": 0.03, "isotope": "69Ga", "quadrupole_coupling_size_MHz": 41.5, "highest_NQR_line_MHz": 20.7}, "Al1": {"Vzz_1e21_V_per_m2": -2.41, "asymmetry": 0.26, "Vzz_axis": "towards a neighbouring Ga", "isotope": "27Al", "quadrupole_coupling_size_MHz": 8.53, "highest_NQR_line_MHz": 2.53}, "Al2": {"Vzz_1e21_V_per_m2": -3.46, "asymmetry": 0.11, "Vzz_axis": "towards a neighbouring Al", "isotope": "27Al", "quadrupole_coupling_size_MHz": 12.2, "highest_NQR_line_MHz": 3.67}, "Te1": {"Vzz_1e21_V_per_m2": -10.9, "asymmetry": 0.17}, "Te2": {"Vzz_1e21_V_per_m2": -12.9, "asymmetry": 0.61}, "Te3": {"Vzz_1e21_V_per_m2": -12.2, "asymmetry": 0.03}}}, "structure": {"cell": {"a": 17.849, "b": 4.083, "c": 10.626, "beta": 105.17}, "sites": [["Ga", "4i", 0.2403, 0, 0.3103], ["Al", "4i", 0.1356, 0, 0.4232], ["Al", "4i", 0.4342, 0, 0.9159], ["Te", "4i", 0.1576, 0, 0.0587], ["Te", "4i", 0.1606, 0, 0.6785], ["Te", "4i", 0.4577, 0, 0.6734]], "relaxed_in": "r²SCAN+rVV10", "starting_structure": "a calculated one from the Open Quantum Materials Database"}, "ground_state": {"method": "r²SCAN+rVV10", "program": "dft", "energy_above_hull_meV_per_atom": 0, "magnetic_order": "none"}, "notes_on_the_results": {"notes": ["By Löwdin's projections, Al1's p orbital along the axis of Vzz holds 0.73 electrons, and the two across it 0.57 each on average; Al2's p orbital along the axis of Vzz holds 0.78 electrons, and the two across it 0.55 each on average. These counts move charge from anions to cations, so they compare only between sites with like neighbours, and to about 0.03 electron. In our tests such counts followed large changes of a gradient, but not always those of about 10%."]}, "run_times": {"this_property": ["r²SCAN+rVV10 single point with electric field gradients (12 atoms, 120 k-points): 10 s on 16 vCPUs (AMD EPYC).", "r²SCAN+rVV10 single point (12 atoms, 120 k-points): 14 s on 16 vCPUs (AMD EPYC).", "Together these used 6.4 vCPU-minutes."]}}